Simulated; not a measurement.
{"formula": "WO(P2O7)", "space_group": "C2/m", "property": "point defect", "of": {"defect": "interstitial H"}, "method": {"name": "HSE06 supercell at one k-point, with the atoms held where r²SCAN+rVV10 left them after a search in PBEsol, and corrected for its size", "program": "VASP 6.6.1, with our DFT code for the band gap and the permittivities, and pydefect 0.10.1 for the correction"}, "notes": ["Charges from +1 to −1 were calculated, in a supercell of 88 atoms whose images lie 9.5 Å apart. There, at one mean-value k-point, away from Γ, VASP relaxed eleven defect structures with PBEsol, and then, with r²SCAN+rVV10, the best at each charge that the defect held. A relaxation stops, often at its first step in the second functional, once it is predicted to gain under 4 meV more in the first or 8 meV in the second, and that gain is counted. One that runs out of steps may have up to 50 meV left. The size correction (after Kumagai and Oba) uses a static permittivity of 4.6 to 14.0 by axis.", "VASP then ran HSE06 on three of the defect's structures and on the perfect cell, with the atoms held. Those are the states that were stable in r²SCAN or might become so, and the hybrid hasn't tested any other charge. The valence-band top is the perfect cell's highest level, moved by r²SCAN's step from its k-point to the true top, and the gap of 3.6 eV is HSE06's by our DFT code. These values leave out spin–orbit coupling, which hardly changes the ground state's gap.", "Only its likeliest places were calculated, so a lower one may have been missed. Only the nearest neighbours are listed, so longer bonds may be left out.", "In such a compound of W, HSE06's gap may be too wide as well as too narrow, and the levels' depths err with it.", "The remaining notes are on the crystal's structure and ground state.", "The gap in r²SCAN+rVV10 is typically 20 to 30% too narrow, by our tests."], "values": {"host_band_gap_eV": 3.59, "stable_charges": [1, 0], "further_charges_may_be_stable": true, "transition_levels": [{"charges": "+1/0", "above_valence_band_eV": 2.79, "below_conduction_band_eV": 0.81}]}, "structure": {"cell": {"a": 15.392, "b": 5.148, "c": 6.901, "beta": 102.55}, "sites": [["W", "4i", 0.0996, 0, 0.2943], ["P", "4i", 0.3365, 0, 0.9531], ["P", "4i", 0.3406, 0, 0.3866], ["O", "4i", 0.0126, 0, 0.7554], ["O", "4i", 0.2424, 0, 0.3611], ["O", "4i", 0.24, 0, 0.8814], ["O", "4i", 0.3733, 0, 0.1872], ["O", "8j", 0.112, 0.2648, 0.1089], ["O", "8j", 0.1142, 0.2621, 0.5012]], "relaxed_in": "r²SCAN+rVV10", "starting_structure": "a calculated one from the Materials Project"}, "ground_state": {"method": "r²SCAN+rVV10", "program": "our DFT code", "energy_above_hull_meV_per_atom": 0, "magnetic_order": "none"}, "notes_on_the_results": {"notes": ["As the Fermi level rises through the gap, the defect's charge goes from +1 to 0. (+1/0) lies 2.79 eV above the valence-band top and 0.81 eV below the conduction-band bottom. No negative state was found to be stable in the gap (but no starting structure put a second electron into the first one's distortion).", "Counting from the valence-band top, the study from r²SCAN+rVV10's energies, in the same gap, has (+1/0) at 2.60 eV. That study's energy at a charge of 0 isn't plain r²SCAN's, whose self-interaction tends to spread a carrier. The trapped electron's energy is taken from its orbital, as calculated in the same structure without that carrier.", "At a charge of +1, it has 1 O at 1.02 Å. At a charge of 0, with one unpaired electron and 79% of the atoms' spin on one W, it has 1 O at 1.00 Å.", "With self-interaction taken out, the study in r²SCAN traps an electron 0.99 eV from the conduction-band bottom, at a charge of 0. Methods can differ by half an eV or more on such a carrier, even on one structure."], "on_the_method": {"known_error": "This sort of defect wasn't checked systematically, but donors' levels deeper than 0.1 eV were 0.3 eV from measured ones on average, and anion vacancies' 0.5 eV."}}, "run_times": {"this_property": ["Our DFT code, r²SCAN single point (22 atoms, 48 k-points): 15 s on 4 vCPUs (AMD EPYC).", "Our DFT code, r²SCAN single point (22 atoms, 144 k-points): 9 s on 16 vCPUs (AMD EPYC).", "Our DFT code, r²SCAN single point with band energies, 2 runs (22 atoms, 48 k-points): 7 s (bands at 38 k-points) and 10 s (bands at 78 k-points) on 16 vCPUs (AMD EPYC).", "Our DFT code, HSE06 single point with band energies (22 atoms, 48 k-points, bands at 2 k-points): 2.2 min on 16 vCPUs (AMD EPYC).", "Our DFT code, r²SCAN single point with band energies (22 atoms, 100 k-points, bands at 4 k-points): 8 s on 16 vCPUs (AMD EPYC).", "Our DFT code, r²SCAN DFPT Γ-point phonons, permittivity and Born charges with their ground state (22 atoms, 72 k-points, further k-points of its own for the field's response): 71 s on 16 vCPUs (AMD EPYC).", "pydefect, finite-size charge corrections, 19 runs: 2 to 6 s each on 4 vCPUs (AMD EPYC), summing to 65 s.", "Its runs, timed or not, include those on the perfect crystal, and the semilocal search for the defect's structures."]}}